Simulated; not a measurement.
{"material": "amorphous Si₉₄B₆ oxynitride with 82% N", "family": "silicate glasses and oxynitrides", "design": {"base": "Si", "second": "B", "second_percent": 6, "third": null, "third_percent": 0, "fourth": null, "fourth_percent": 0, "nitrogen": 82}, "nominal_atomic_percent": {"B": 2.5, "N": 47.79, "O": 10.49, "Si": 39.21}, "method": "The learned potential PET-MAD-S 1.6 cooled 6 melts of about 100 atoms (starting temperature 4000 to 4400 K) at 110 to 120 K/ps, with its pressure corrected to DFT's, to 45% of their starting temperature, and then to 300 K in a few ps. r²SCAN+rVV10 then relaxed each glass's atoms and volume at 0 K. Springs kept the hot anions from pairing. So fast a quench leaves more disorder than a real glass has, and the composition may really crystallise or unmix. VASP then calculated the cells in r²SCAN+rVV10 at one k-point, without spin. A cell counts as relaxed if no force is over 0.15 eV/Å. A learned potential proposes how the ions follow a strain or a field, and directions in which it slides are pinned. That can leave one cell's modulus a fifth too high. The moduli are Voigt's averages, an upper bound. Neighbours are counted within 1.32 times the cation's usual distance to its three nearest anions, and their means are over the cations. The mean bond length averages each kind of bond's median. The formation energy is from the elements' crystals and molecules, whose runs had their own cutoff and k-meshes, with no correction. The electrons' responses are plain r²SCAN's. The spectrum is of independent electrons on a finer mesh, with the empty bands raised by HSE06's shift. Tauc's line is fitted where α is 30,000 to 200,000 per cm, and no gap is given where it ends well below the cells' lowest transitions. The index is at 633 nm, from ε∞ in a finite field, with that spectrum's dispersion.", "check_against_measurements": {"summary": "Against measurements on dense films and bulk glasses of oxides and oxynitrides, this method's mean error, and its root-mean-square error in a change, were: density 1% low and 5% (45 cases); Young's modulus 18% low and 21% (29 cases); index 1% high and 3% (34 cases); dielectric constant κ 3% low and 37% (76 cases); Tauc gap 13% low and 23% (31 cases, and 1 with no value). Over amorphous materials of all sorts, they were 1% high and 2% for 50 bond lengths, and 1% high and 13% for 53 coordination numbers. No formation energy or thermal conductivity was compared.", "properties": {"density": {"bar": "met", "least_change_taken_as_resolved": "12%"}, "Young's modulus": {"bar": "missed, with an error in a change of 21% (23% among films), against a bar of 11% and 64% for predicting no change", "least_change_taken_as_resolved": "26%"}, "refractive index": {"bar": "missed, with an error in a change of 4.1% among films, against a bar of 3.5% and 19% for predicting no change", "least_change_taken_as_resolved": "7%"}, "dielectric constant κ": {"bar": "missed, with an error in a change of 37% (45% among films), against a bar of 15% and 90% for predicting no change", "least_change_taken_as_resolved": "45%"}, "Tauc gap": {"bar": "missed, with an error in a change of 23%, against a bar of 9% and 39% for predicting no change", "least_change_taken_as_resolved": "26%"}, "mean bond length": {"bar": "missed, with an error in a change of 2.7% among films, against a bar of 2% and 22% for predicting no change", "least_change_taken_as_resolved": "4%"}, "mean coordination number": {"bar": "missed, with an error in a change of 13% (15% among films), against a bar of 10% and 69% for predicting no change", "least_change_taken_as_resolved": "17%"}}}, "density_g_per_cm3": {"mean": 2.934, "standard_error": 0.026, "cells": 6}, "youngs_modulus_gpa": {"mean": 224.0, "standard_error": 5.826, "cells": 6}, "refractive_index": {"mean": 1.95, "standard_error": 0.008, "cells": 4}, "static_dielectric_constant": {"mean": 7.64, "standard_error": 0.182, "cells": 4}, "tauc_gap_ev": {"mean": 4.695, "standard_error": 0.079, "cells": 4}, "mean_coordination": {"mean": 3.984, "standard_error": 0.012, "cells": 6}, "mean_bond_length_angstrom": {"mean": 1.715, "standard_error": 0.001, "cells": 6}, "formation_energy_ev_per_atom": {"mean": -1.323, "standard_error": 0.009, "cells": 6}, "reuss_lower_bound_on_youngs_modulus_gpa": 214.504, "neighbours": {"B": {"N": {"number": 2.867, "median_distance_angstrom": 1.471}, "O": {"number": 0.2, "median_distance_angstrom": 1.37}}, "N": {"B": {"number": 0.151, "median_distance_angstrom": 1.471}, "Si": {"number": 2.867, "median_distance_angstrom": 1.742}}, "O": {"B": {"number": 0.048, "median_distance_angstrom": 1.37}, "Si": {"number": 2.048, "median_distance_angstrom": 1.636}}, "Si": {"N": {"number": 3.491, "median_distance_angstrom": 1.742}, "O": {"number": 0.551, "median_distance_angstrom": 1.636}}}, "spectrum": {"note": "Near and below the gap it includes the defect states that so fast a quench leaves.", "photon_energy_ev": [3.7, 4.2, 4.7, 5.2, 5.7, 6.2, 6.7, 7.2, 7.7], "epsilon_2": [0.0, 0.005, 0.06, 0.185, 0.384, 0.82, 1.353, 1.785, 2.339]}, "notes_on_the_results": {"remarks": ["HSE06's highest filled and lowest empty levels at Γ, which may be a defect's, lie 4.30, 4.32, 4.25, 4.81 eV apart in the cells. It puts the six levels on each side of the gap 0.94 eV further apart, on average, than r²SCAN does.", "Tauc's line is fitted to the cells' mean r²SCAN spectrum of independent electrons, raised by that much, where α is 30,000 to 200,000 cm⁻¹. α first reaches 10,000 cm⁻¹ at 4.90 eV and 100,000 cm⁻¹ at 6.10 eV.", "The cells' own indices are 1.937, 1.967, 1.937, 1.959, and those cells' mean density is 2.934 g/cm³."]}, "run_times": ["melt and quench on the learned potential PET-MAD-S 1.6, 6 runs (96 to 103 atoms): 3,073 to 3,373 s each on 4 vCPUs (Intel Xeon).", "r²SCAN+rVV10 relaxation in VASP, 6 runs (96 to 103 atoms): 195 to 300 s each on 16 vCPUs (AMD EPYC, Intel Xeon).", "r²SCAN response to a field in VASP, 4 runs (96 to 103 atoms): 607 to 1,032 s each on 16 vCPUs (AMD EPYC).", "r²SCAN+rVV10 force constants in VASP, 4 runs (96 to 103 atoms): 347 to 510 s each on 16 vCPUs (AMD EPYC, Intel Xeon).", "r²SCAN+rVV10 elastic constants in VASP, 6 runs (96 to 103 atoms): 459 to 872 s each on 16 vCPUs (AMD EPYC, Intel Xeon).", "HSE06 levels in VASP, 4 runs (96 to 103 atoms): 91 to 118 s each on 16 vCPUs (AMD EPYC, Intel Xeon).", "r²SCAN optical spectrum in VASP, 4 runs (96 to 103 atoms): 324 to 486 s each on 16 vCPUs (AMD EPYC, Intel Xeon)."]}